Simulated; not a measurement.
{"reaction": "[Al(H₂O)₆]³⁺ + C₃H₅O₃⁻ ⇌ [Al(C₃H₅O₃)(H₂O)₄]²⁺ + 2 H₂O", "what": "Binding of C₃H₅O₃⁻, to give Al(III) with 1 × L-lactate, at a net charge of +2", "ligand": {"name": "L-lactate", "as_a_neutral_molecule": "C₃H₆O₃", "SMILES_without_its_movable_protons,_and_with_its_donors_numbered": "[O-:1][C@@H](C)C([O-:2])=[O:3]"}, "about": "An equilibrium in water at 25 °C and infinite dilution, of the sort that decides what wet etches, cleans and polishes dissolve and keep in solution. A complex here has one central atom, and is given in its lowest form found, with whatever number of bound waters that has. Ions and ligands are crossed to fill series, so many of these species would really precipitate, polymerise or react further, or form too slowly to be seen, and none of that is considered.", "series": ["Binding of C₃H₅O₃⁻, to give M(III) with 1 × L-lactate, at a net charge of +2", "Binding of L, with a charge of −1, to give Al(III) with 1 × L, at a net charge of +2", "Binding of C₃H₅O₃⁻, to give Al(III) with n × L-lactate, at a net charge of +3 − n"], "method": {"solvent": "There are two models of the water, both inside a continuum. The fuller one gives each solute 12 explicit outer waters, beyond any that are bound to its centre. The other has no outer waters. The continuum has no hydrogen bonds, and hydrates small or highly charged ions too weakly, so without outer waters a reaction that neutralises charge is often too favourable by many powers of ten.", "structures": "The learned potential OrbMol-v2, with a cheap continuum and corrections from DFT, searched the number of bound waters, the donors, the protons' places, the shape and the conformation. The lowest forms were then relaxed in B3LYP-D4 by PySCF, in C-PCM water with SMD's radii, with def2-SVP on H to F, def2-TZVP on heavier atoms (less the main groups' f functions), and diffuse functions on N, chalcogens and halogens. They were ranked by their free energy in ωB97M-V, the main method, less 8 kJ/mol for each bound water, which is our estimate of its gain from outer waters. The lowest was given outer waters, as were any close second and any likely form with one or two more bound waters, which may last only among outer ones. The lowest of those was then taken, by that method and the potential's vibrations, or by DFT's own where those were in doubt. It's used in every method. The model with no outer waters uses the form from which that cluster was begun, which needn't be its own lowest. Except under its clusters, a species is described below as it is with no outer waters.", "outer_waters": "The learned potential searched about 250 arrangements of the outer waters on that form, and B3LYP-D4 relaxed the whole of the likeliest cluster in which the solute keeps its protons and ligands. Its vibrations are from one-sided differences of DFT's forces, less the potential's estimate of their anharmonic error. A solute X has the chemical potential of X(H₂O)₁₂, less that of (H₂O)₁₂ at a twelfth of the liquid's concentration. One minimum so stands for the liquid's many arrangements. Bound waters may come off as it relaxes, which leaves more than 12 outer ones, and those further ones are subtracted at water's own chemical potential. The solute's conformation isn't searched again among the waters, so it may keep an inner hydrogen bond that they would really open. A free ligand, or an ion with only water's ligands, usually has the mean of two or three independent searches. Any CCSD(T) value with outer waters is ωB97M-V's, plus what CCSD(T) changes in the reaction without them, in which each proton is for this counted as H₃O⁺ less H₂O. There is none if a species has another form among the waters.", "free_energies": "All methods share the terms for nuclear motion: a rigid rotor with B3LYP-D4's unscaled harmonic vibrations, from differences of its forces, with Grimme's free-rotor entropy for modes under about 100 cm⁻¹. Small imaginary wavenumbers, which waters' nearly free turns often give, count as real. The terms include the spin's multiplicity and the symmetry number, which for a complex and its clusters is that of its donors on the nearest ideal polyhedron, halved if it's chiral and its ligand isn't. A linear complex has the whole molecule's, if that is larger. Other forms, conformers and orbital degeneracy aren't counted. Solutes are at 1 mol/L, and water is the pure liquid.", "energies": "Final energies are single points by PySCF, in the def2-TZVPD basis with density fitting, in SMD's continuum of water at 25 °C, with SMD18's radii for Br and I and at least 2 Å for each metal. Elements past Kr have def2's scalar-relativistic core potentials, and there is no other relativity, no spin–orbit coupling and no counterpoise correction. The second continuum is C-PCM, with 1.2 times the van der Waals radii (1.32 Å for H, and at least 2.4 Å for metals) and no surface tensions. The values in a vacuum are on the same structures. There most ions with two or more negative charges don't bind their last electrons, which only the basis holds in. CCSD(T) is a composite estimate of its basis limit in a vacuum, with ωB97M-V's solvation energy added: Hartree–Fock in quadruple zeta, MP2's correlation extrapolated from triple and quadruple zeta (both by PySCF), and Psi4's DLPNO-CCSD(T) less its local MP2 in triple zeta, with its normal cut-offs, but for a tight one on pairs and looser ones on triples. The bases are jun-cc-pV(n+d)Z for H, B to F and Al to Cl, cc-pwCVnZ for the d block, and aug-cc-pwCVnZ less its highest diffuse shell for the heavier p block, with core potentials from Cu on. The d block's outer cores and the heavier p block's d shells are correlated, and other cores are frozen. On 14 small reactions of ours, the local approximation was 0.014 eV (0.6% of their mean size) from canonical CCSD(T) on average, and at most 0.04 eV (3%), and bound every complex a little too weakly.", "water": "With outer waters, a water molecule's chemical potential is the step from (H₂O)₁₂ to (H₂O)₁₃, by the means of about 16 searches of each. Without them, it's that of one molecule in the continuum, at 55.34 mol/L.", "properties": "Charges, spins and Wiberg's bond orders are of ωB97M-V's orbitals in SMD, in intrinsic atomic orbitals that are built on the free atoms' Hartree–Fock orbitals. The frontier levels are that calculation's too, where the lowest empty one is often a diffuse state, and the dipole is about the centre of mass.", "tests": "Of 464 species that were searched again with twice the starts, 13 came out over 14 kJ/mol lower with outer waters, which is 2.5 powers of ten in a constant, and 13 as much higher. The largest fall was 25 kJ/mol. Of 925 searches of outer waters on ions that had several, 1 ended over 25 kJ/mol above their middle one, or the lower of two. Such a stray is left out, but wouldn't be noticed in a complex with a ligand, which nearly always has only one. In 189 reactions with no outer waters, ωB97M-V/def2-QZVPPD was 2.9 kJ/mol from the main method on average (4.2% of their free energies' mean size). In 189 reactions with no outer waters, ωB97M-V by Psi4 was 0.9 kJ/mol from the main method on average (1.3% of their free energies' mean size).", "runs": "The runs below include those on rival forms, whose warnings needn't apply to the forms that are used."}, "results": [{"model": "with 12 outer waters", "equation": "[Al(H₂O)₆]³⁺ + C₃H₅O₃⁻ ⇌ [Al(C₃H₅O₃)(H₂O)₄]²⁺ + 2 H₂O", "known_error": "Against 553 binding constants that were measured, or follow from measured constants, ωB97M-V's values with 12 outer waters were 2.5 powers of ten off on average (50% of their mean size), with a mean error of +1.8. The other methods' average misses were: PBE0-D3(BJ) 3.3, r²SCAN-D4 2.9, CCSD(T) 2.5 (on 131). Between like-charged cases that differ only in the ion or the ligand, the 2741 changes were off by 67% of their measured mean size, and 92% of the 1754 of a power of ten or more had the right sign. Within one oxidation state, the 2708 changes were off by 67% of their measured mean size, and 92% of the 1736 of a power of ten or more had the right sign. The check of ωB97M-V, whose marks were 2 powers of ten, 50% and 85%, was missed. For the 172 with a ligand that we class, like this one, as binding by two donors, the mean error was +2.3, with a standard deviation of 1.8. For the 51 with this case's charges, the mean error was +0.3, with a standard deviation of 2.1. For the 10 with this ion, the mean error was +3.8, with a standard deviation of 4.7. For the 6 with this ligand, the mean error was +2.2, with a standard deviation of 1.1.", "scatter": "Independent searches of one solute's outer waters scatter by about 6 kJ/mol, which here is a standard deviation of about 1.3 in the value.", "log₁₀ K of binding": {"ωB97M-V": 5.8, "PBE0-D3(BJ)": 6.6, "r²SCAN-D4": 6.0, "CCSD(T)": 6.6}, "agreement": "The 4 methods agree in sign, and span 0.8, or 14% of ωB97M-V's value. They share the structures and the model of the water, whose errors aren't in that spread."}, {"model": "with no outer waters", "equation": "[Al(H₂O)₆]³⁺ + C₃H₅O₃⁻ ⇌ [Al(C₃H₅O₃)(H₂O)₄]²⁺ + 2 H₂O", "known_error": "Against 553 binding constants that were measured, or follow from measured constants, ωB97M-V's values with no outer waters were 9.3 powers of ten off on average (185% of their mean size), with a mean error of +9.3. The other methods' average misses were: PBE0-D3(BJ) 10.0, r²SCAN-D4 10.1, LC-ωPBE-D3(BJ) 10.4, CCSD(T) 9.1 (on 188). Between like-charged cases that differ only in the ion or the ligand, the 2741 changes were off by 121% of their measured mean size, and 93% of the 1754 of a power of ten or more had the right sign. Within one oxidation state, the 2708 changes were off by 120% of their measured mean size, and 93% of the 1736 of a power of ten or more had the right sign. The check of ωB97M-V, whose marks were 2 powers of ten, 50% and 85%, was missed. For the 172 with a ligand that we class, like this one, as binding by two donors, the mean error was +9.8, with a standard deviation of 4.6. For the 51 with this case's charges, the mean error was +10.5, with a standard deviation of 5.4. For the 10 with this ion, the mean error was +20.4, with a standard deviation of 11.9. For the 6 with this ligand, the mean error was +6.3, with a standard deviation of 2.4.", "log₁₀ K of binding": {"ωB97M-V": 12.4, "PBE0-D3(BJ)": 12.4, "r²SCAN-D4": 11.7, "LC-ωPBE-D3(BJ)": 13.1, "CCSD(T)": 13.3}, "agreement": "The 5 methods agree in sign, and span 1.6, or 13% of ωB97M-V's value. They share the structures and the model of the water, whose errors aren't in that spread.", "in_another_continuum": {"ωB97M-V in C-PCM": 17.6}}], "free_energy's_parts_kJ_per_mol": {"ωB97M-V energy in a vacuum": -1178.6, "ωB97M-V SMD solvation": 1123.8, "B3LYP-D4 nuclear motion, with spin and symmetry": -16.2, "total with no outer waters": -71.0, "ωB97M-V change to the model with outer waters": 38.0, "total with 12 outer waters": -33.0}, "species": [{"species": "[Al(H₂O)₆]³⁺", "spin": "singlet", "coordination_number": 6, "shape": "octahedral", "bonds_to_the_centre": [{"donor": "H₂O", "B3LYP-D4_lengths_Å": [1.901, 1.901, 1.902, 1.902, 1.902, 1.903], "ωB97M-V_bond_orders": [0.38, 0.38, 0.38, 0.38, 0.37, 0.38]}], "ωB97M-V_charges_e": {"Al": 1.6, "H₂O, on average": 0.23}, "most_positive_proton": {"on": "O", "ωB97M-V_charge_e": 0.462, "B3LYP-D4_bond_length_Å": 0.973}, "ωB97M-V_levels_eV": {"highest filled": -13.354, "lowest empty": 0.156}, "ωB97M-V_dipole_D": 2.11, "ωB97M-V_SMD_solvation_energy_kJ_per_mol": -1971.8, "CCSD_T1_diagnostic": 0.008, "B3LYP-D4_zero_point_energy_kJ_per_mol": 400.5, "B3LYP-D4_symmetric_stretch_of_the_bonds_to_the_centre_cm⁻¹": 475, "symmetry_number": 24, "searched": {"relaxations by the learned potential": 264, "constitutions ranked by DFT": 7, "forms that DFT began to relax": 2}, "its_clusters_with_outer_waters": [{"hydrogen_bonds_given_to_the_outer_waters": 12, "hydrogen_bonds_taken_from_them": 1, "ωB97M-V_charge_on_them_e": 1.05, "B3LYP-D4_bonds_to_the_centre_Å": {"H₂O": [1.897, 1.899, 1.904, 1.906, 1.91, 1.936]}, "ωB97M-V_chemical_potential_less_that_with_no_outer_waters_kJ_per_mol": -100.9}, {"hydrogen_bonds_given_to_the_outer_waters": 12, "hydrogen_bonds_taken_from_them": 1, "ωB97M-V_charge_on_them_e": 1.06, "B3LYP-D4_bonds_to_the_centre_Å": {"H₂O": [1.897, 1.903, 1.908, 1.912, 1.913, 1.917]}, "ωB97M-V_chemical_potential_less_that_with_no_outer_waters_kJ_per_mol": -102.1}, {"hydrogen_bonds_given_to_the_outer_waters": 12, "hydrogen_bonds_taken_from_them": 1, "ωB97M-V_charge_on_them_e": 1.04, "B3LYP-D4_bonds_to_the_centre_Å": {"H₂O": [1.903, 1.906, 1.907, 1.907, 1.916, 1.925]}, "ωB97M-V_chemical_potential_less_that_with_no_outer_waters_kJ_per_mol": -100.4}]}, {"species": "C₃H₅O₃⁻", "spin": "singlet", "the_ligands'_movable_protons_are_on": {"alcohol O": 1}, "most_positive_proton": {"on": "O", "ωB97M-V_charge_e": 0.384, "B3LYP-D4_bond_length_Å": 0.98}, "ωB97M-V_most_negative_donor's_charge_e": -0.77, "ωB97M-V_levels_eV": {"highest filled": -9.584, "lowest empty": 1.134}, "ωB97M-V_dipole_D": 5.83, "ωB97M-V_SMD_solvation_energy_kJ_per_mol": -272.2, "CCSD_T1_diagnostic": 0.0152, "B3LYP-D4_zero_point_energy_kJ_per_mol": 213.9, "symmetry_number": 1, "searched": {"relaxations by the learned potential": 132, "constitutions ranked by DFT": 2, "forms that DFT began to relax": 1}, "its_clusters_with_outer_waters": [{"hydrogen_bonds_given_to_the_outer_waters": 1, "hydrogen_bonds_taken_from_them": 5, "ωB97M-V_charge_on_them_e": -0.31, "ωB97M-V_chemical_potential_less_that_with_no_outer_waters_kJ_per_mol": -4.3}, {"hydrogen_bonds_given_to_the_outer_waters": 1, "hydrogen_bonds_taken_from_them": 6, "ωB97M-V_charge_on_them_e": -0.35, "ωB97M-V_chemical_potential_less_that_with_no_outer_waters_kJ_per_mol": -0.4}, {"hydrogen_bonds_given_to_the_outer_waters": 0, "hydrogen_bonds_taken_from_them": 6, "ωB97M-V_charge_on_them_e": -0.38, "ωB97M-V_chemical_potential_less_that_with_no_outer_waters_kJ_per_mol": -7.4}]}, {"species": "[Al(C₃H₅O₃)(H₂O)₄]²⁺", "spin": "singlet", "coordination_number": 6, "shape": "octahedral", "opposite_each_other": ["H₂O and H₂O", "H₂O and alcohol OH of C₃H₅O₃", "H₂O and carboxyl O of C₃H₅O₃"], "bonds_to_the_centre": [{"donor": "carboxyl O of C₃H₅O₃", "B3LYP-D4_lengths_Å": [1.84], "ωB97M-V_bond_orders": [0.44]}, {"donor": "alcohol OH of C₃H₅O₃", "B3LYP-D4_lengths_Å": [1.904], "ωB97M-V_bond_orders": [0.36]}, {"donor": "H₂O", "B3LYP-D4_lengths_Å": [1.895, 1.907, 1.932, 1.934], "ωB97M-V_bond_orders": [0.38, 0.37, 0.36, 0.36]}], "ωB97M-V_charges_e": {"Al": 1.54, "C₃H₅O₃": -0.46, "H₂O, on average": 0.23}, "the_ligands'_movable_protons_are_on": {"alcohol O, bound to the centre": 1}, "most_positive_proton": {"on": "O", "ωB97M-V_charge_e": 0.462, "B3LYP-D4_bond_length_Å": 0.973}, "ωB97M-V_levels_eV": {"highest filled": -10.665, "lowest empty": 0.323}, "ωB97M-V_dipole_D": 23.64, "ωB97M-V_SMD_solvation_energy_kJ_per_mol": -1058.6, "CCSD_T1_diagnostic": 0.0118, "B3LYP-D4_zero_point_energy_kJ_per_mol": 491.2, "symmetry_number": 1, "searched": {"relaxations by the learned potential": 176, "constitutions ranked by DFT": 24, "forms that DFT began to relax": 9}, "other_forms": [{"form": "[Al(C₃H₅O₃)(H₂O)₅]²⁺", "spin": "singlet", "shape": "octahedral", "donors": {"carboxyl O of C₃H₅O₃": 1, "H₂O": 5}, "the_ligands'_movable_protons_are_on": {"alcohol O": 1}, "free_energy_above_it_with_no_outer_waters_kJ_per_mol": {"ωB97M-V": 20.0, "PBE0-D3(BJ)": 20.0, "r²SCAN-D4": 15.8, "LC-ωPBE-D3(BJ)": 25.3}}], "B3LYP-D4_harmonic_wavenumbers_cm⁻¹": "65 75 114 124 142 168 175 196 203 219 223 232 238 249 266 286 293 301 318 329 334 363 378 398 426 489 505 526 554 595 672 705 724 742 752 778 868 933 1032 1096 1124 1198 1317 1337 1378 1399 1441 1452 1593 1599 1600 1612 1712 3044 3100 3136 3147 3724 3726 3729 3733 3750 3794 3798 3799 3802", "B3LYP-D4_atoms_Å": "Al 0.000 0.000 0.000; O -0.296 -1.641 0.919; C -0.296 -1.605 2.371; C 0.849 -2.424 2.941; C -0.201 -0.117 2.724; O -0.056 0.679 1.710; O -0.256 0.249 3.893; H -1.270 -1.981 2.719; H 0.815 -2.386 4.039; H 0.750 -3.473 2.626; H 1.819 -2.032 2.598; O 0.242 1.724 -0.750; O 0.050 -0.836 -1.713; O -1.902 0.224 -0.251; O 1.917 -0.241 0.082; H -0.334 -2.538 0.546; H 0.593 2.453 -0.209; H 0.564 1.845 -1.659; H 0.796 -1.396 -1.989; H -0.754 -1.171 -2.146; H -2.501 -0.532 -0.122; H -2.253 0.752 -0.988; H 2.276 -1.058 0.470; H 2.495 0.010 -0.659", "forms_compared_with_outer_waters": {"about": "Each is from its own search, and as DFT left it. Their free energies are by ωB97M-V and the learned potential's vibrations, and are unsure by about 10 kJ/mol. ", "forms": [{"form": "[Al(C₃H₅O₃)(H₂O)₄]²⁺", "spin": "singlet", "shape": "octahedral", "donors": {"alcohol OH of C₃H₅O₃": 1, "carboxyl O of C₃H₅O₃": 1, "H₂O": 4}, "the_ligands'_movable_protons_are_on": {"alcohol O, bound to the centre": 1}, "free_energy_kJ_per_mol": 0}, {"form": "[Al(C₃H₅O₃)(H₂O)₅]²⁺", "spin": "singlet", "shape": "octahedral", "donors": {"carboxyl O of C₃H₅O₃": 1, "H₂O": 5}, "the_ligands'_movable_protons_are_on": {"alcohol O": 1}, "free_energy_kJ_per_mol": 35}]}, "its_clusters_with_outer_waters": [{"hydrogen_bonds_given_to_the_outer_waters": 9, "hydrogen_bonds_taken_from_them": 2, "ωB97M-V_charge_on_them_e": 0.77, "B3LYP-D4_bonds_to_the_centre_Å": {"carboxyl O of C₃H₅O₃": [1.864], "alcohol OH of C₃H₅O₃": [1.934], "H₂O": [1.875, 1.896, 1.918, 1.935]}, "ωB97M-V_chemical_potential_less_that_with_no_outer_waters_kJ_per_mol": -85.2}], "the_first_cluster's_B3LYP-D4_atoms_Å": "Al 0.000 0.000 0.000; O -0.537 -1.533 1.050; C -0.340 -1.407 2.473; C 0.499 -2.559 3.006; C 0.304 -0.040 2.717; O 0.542 0.650 1.661; O 0.565 0.349 3.863; H -1.329 -1.392 2.958; H 0.628 -2.462 4.093; H -0.008 -3.513 2.798; H 1.490 -2.569 2.527; O 0.655 1.584 -0.759; O -0.590 -0.748 -1.639; O -1.749 0.744 0.256; O 1.697 -0.885 -0.283; H -1.448 -1.950 0.849; H 0.778 2.405 -0.209; H 0.801 1.764 -1.727; H 0.110 -1.047 -2.294; H -1.282 -0.251 -2.165; H -2.559 0.360 -0.168; H -1.865 1.735 0.344; H 1.646 -1.855 -0.507; H 2.285 -0.477 -0.970; O -1.263 -3.610 -1.557; H -1.207 -2.658 -1.771; H -1.531 -4.047 -2.380; O -0.202 0.153 -4.910; H -0.145 0.130 -5.877; H 0.245 -0.658 -4.588; O 1.233 -1.676 -3.355; H 2.019 -1.120 -3.146; H 1.398 -2.511 -2.875; O 3.079 0.118 -2.394; H 2.627 0.907 -2.771; H 4.030 0.240 -2.532; O -2.325 0.475 -3.222; H -1.706 0.388 -3.987; H -2.380 1.428 -3.049; O 0.775 3.673 0.895; H 1.009 3.460 1.838; H 1.213 4.512 0.686; O -3.835 -0.433 -0.980; H -3.559 -0.284 -1.906; H -4.728 -0.063 -0.903; O -1.947 3.351 0.622; H -0.995 3.597 0.714; H -2.266 3.849 -0.146; O 1.220 1.918 -3.328; H 0.699 1.385 -3.978; H 1.298 2.809 -3.701; O -2.811 -2.588 0.483; H -2.474 -3.187 -0.218; H -3.282 -1.882 -0.014; O 1.463 -3.435 -1.103; H 0.513 -3.688 -1.171; H 1.918 -4.184 -0.691; O 1.260 3.063 3.516; H 2.175 3.194 3.806; H 1.073 2.108 3.678"}], "run_times": ["a search by a learned potential (OrbMol-v2, with a cheap continuum), with single points by B3LYP-D4 in C-PCM water in PySCF, 3 runs (3 to 22 atoms): 18 to 154 s each on 8 vCPUs (AMD EPYC).", "relaxation of the likeliest forms by B3LYP-D4 in C-PCM water, in PySCF, 2 runs (19 to 27 atoms): 181 to 700 s each on 8 vCPUs (AMD EPYC).", "a search by a learned potential (OrbMol-v2, with a cheap continuum), with single points and forces by B3LYP-D4 in C-PCM water in PySCF, 2 runs (22 to 27 atoms): 209 to 628 s each on 8 vCPUs (AMD EPYC, Intel Xeon).", "relaxation of the likeliest forms by B3LYP-D4 in C-PCM water, in PySCF, 2 runs (3 to 11 atoms): 17 to 46 s each on 4 vCPUs (AMD EPYC).", "vibrations by B3LYP-D4 in C-PCM water, in PySCF, 2 runs (3 to 11 atoms): 5 to 102 s each on 4 vCPUs (AMD EPYC, Intel Xeon).", "def2-TZVPD single points in PySCF, in four functionals in SMD water, and in ωB97M-V also in C-PCM and a vacuum, 8 runs (3 to 27 atoms): 11 to 982 s each on 4 vCPUs (AMD EPYC).", "vibrations by B3LYP-D4 in C-PCM water, in PySCF, 3 runs (19 to 27 atoms): 289 to 1,208 s each on 16 vCPUs (AMD EPYC, Intel Xeon).", "a search of outer waters by a learned potential (OrbMol-v2, with a cheap continuum), 8 runs (47 to 63 atoms): 733 to 1,213 s each on 32 vCPUs (AMD EPYC).", "relaxation with outer waters by B3LYP-D4 in C-PCM water, in PySCF, 8 runs (47 to 63 atoms): 495 to 1,426 s each on 16 vCPUs (AMD EPYC).", "vibrations with outer waters by B3LYP-D4 in C-PCM water, in PySCF, 12 runs (47 to 60 atoms): 1,519 to 2,334 s each on 32 vCPUs (AMD EPYC).", "def2-TZVPD single points in PySCF, in three functionals in SMD water, 6 runs (47 to 55 atoms): 675 to 2,255 s each on 16 vCPUs (AMD EPYC).", "def2-TZVPD single points in PySCF, in three functionals in SMD water, 2 runs (60 to 63 atoms): 636 to 1,359 s each on 32 vCPUs (AMD EPYC, Intel Xeon)."]}